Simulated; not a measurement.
{"formula": "FePd14Pt", "space_group": "Amm2", "property": "relaxed structure and formation energy", "method": {"name": "r²SCAN", "program": "dft", "known_error": "On magnetic metals in our tests, it missed measured formation enthalpies by 0.08 eV per atom and volumes by 2% on average. Its competing phases and elements may have used any of our builds. Put on one zero, their energies agreed within 0.13 meV per atom in nine of ten, but about one magnetic run in fifty ended in another state."}, "notes": ["A learned potential took the relaxation's first steps, and DFT finished it. No distortion of lower symmetry was looked for, except any that an order of spins or orbitals brings, so the crystal may be unstable against one.", "The values with spin–orbit coupling rest on a further run, with no atom moved and the spins started along c. All the others leave it out.", "The hull is built from a list of measured and predicted phases of these elements, in the same method. Most of those were relaxed by a learned potential and then loosely by DFT, which in a few left the potential's cell as it was.", "In our tests the cohesive energies of 22 transition metals missed by 0.4 eV per atom on average, and a compound carries its elements' errors in proportion.", "The states at the Fermi level are averaged over about 0.1 eV.", "A label such as Pd1 counts that element's sites, in the structure's order.", "The formation energy is relative to ferromagnetic bcc Fe, fcc Pd (ferromagnetic in r²SCAN, unlike the real metal; the moments lower that metal by about 10 meV per Pd atom) and fcc Pt.", "Our list of phases has no other structure of this formula, so none was compared.", "r²SCAN puts the magnetic metals Cr, Fe and Co too low in energy beside many of their compounds, so one that has been made can seem unstable, most of all where that element is among its competing phases. In our tests, the formation energies of CoSb, Co₂P, Zr₂Co, HfCo₂, FeGe, FeSi and Cr₃Si lay about 0.1 to 0.2 eV per atom above measured ones, but those of Pt's alloys with Cr or Fe (CrPt₃, FePt, FePt₃ and Fe₃Pt) lay about as far below.", "r²SCAN can give a metal moments that are too large, or that the real one lacks, and can choose the wrong order."], "values": {"formation_energy_eV_per_atom": -0.045, "energy_above_hull_meV_per_atom": 22, "cohesive_energy_eV_per_atom": 4.28, "band_gap_eV": 0.0, "states_at_fermi_level_per_eV_per_atom": 1.07, "unenhanced_sommerfeld_coefficient_mJ_per_K2_per_mol_of_atoms": 2.52, "density_g_per_cm3": 12.16, "volume_Å3_per_atom": 14.86, "magnetic_order": "ferromagnetic", "kind_of_order_is_decided_in_this_method": true, "net_moment_μB_per_formula_unit": 9.25, "formation_energy_with_spin_orbit_eV_per_atom": -0.045, "band_gap_with_spin_orbit_eV": 0.0, "states_at_fermi_level_with_spin_orbit_per_eV_per_atom": 1.12, "dimensions_of_bonding": 3, "is_polar": true, "nearest_neighbours_Å": {"Fe–Pd": 2.72, "Pd–Pd": 2.73, "Pd–Pt": 2.73}, "neighbours": {"Fe": "10 Pd (6 at 2.72, 2 at 2.74 and 2 at 2.77 Å) and 2 Pt at 2.75 Å [anticuboctahedron]", "Pd1, Pd2 and Pd6": "12 Pd at 2.75 to 2.81 Å [anticuboctahedron]", "Pd3": "1 Fe at 2.72 Å and 11 Pd at 2.73 to 2.81 Å [cuboctahedron]", "Pd4": "11 Pd at 2.76 Å and 1 Pt at 2.76 Å [cuboctahedron]", "Pd5": "8 Pd at 2.73 to 2.76 Å, 2 Pt at 2.74 and 2.78 Å and 2 Fe at 2.74 and 2.77 Å [anticuboctahedron]", "Pd7": "1 Fe at 2.72 Å, 10 Pd at 2.73 to 2.81 Å and 1 Pt at 2.73 Å [cuboctahedron]", "Pt": "10 Pd at 2.73 to 2.78 Å and 2 Fe at 2.75 Å [anticuboctahedron]"}, "lowest_mixture_of_other_formulas": [{"formula": "Pd", "share_of_atoms": 0.438}, {"formula": "FePd8", "space_group": "I4/mmm", "share_of_atoms": 0.281, "formation_energy_eV_per_atom": -0.104, "structure_is_from": "OQMD"}, {"formula": "FePd6Pt2", "space_group": "P4_2/mnm", "share_of_atoms": 0.281, "formation_energy_eV_per_atom": -0.135, "structure_is_by_analogy": true}], "energy_above_that_mixture_meV_per_atom": 22}, "structure": {"cell": {"a": 9.034, "b": 5.51, "c": 9.555}, "sites": [["Fe", "2a", 0, 0, 0], ["Pd", "2b", 0.5, 0, 0.1676], ["Pd", "2b", 0.5, 0, 0.6677], ["Pd", "4c", 0.246, 0, 0.8366], ["Pd", "4c", 0.2505, 0, 0.335], ["Pd", "4d", 0, 0.2491, 0.2524], ["Pd", "4e", 0.5, 0.2495, 0.9181], ["Pd", "8f", 0.2445, 0.2474, 0.0838], ["Pt", "2a", 0, 0, 0.5005]], "relaxed_in": "r²SCAN", "before_relaxation": {"source": "a calculated one from the Alexandria database", "space_group": "Amm2", "cell": {"a": 9.129, "b": 5.562, "c": 9.621}, "sites": [["Fe", "2a", 0, 0, 0], ["Pd", "2b", 0.5, 0, 0.1666], ["Pd", "2b", 0.5, 0, 0.6668], ["Pd", "4c", 0.2461, 0, 0.8355], ["Pd", "4c", 0.2507, 0, 0.334], ["Pd", "4d", 0, 0.2492, 0.2517], ["Pd", "4e", 0.5, 0.2495, 0.9171], ["Pd", "8f", 0.2446, 0.2477, 0.0829], ["Pt", "2a", 0, 0, 0.5]]}}, "run_times": {"relaxation_and_ground_state": ["The learned potential PET-OMat, first guess at the structure, which DFT may not use (16 atoms): 7 s on 4 vCPUs (Intel Xeon).", "r²SCAN single point, 2 runs (16 atoms): 30 s (128 k-points, light settings) and 32 s (48 k-points, spin-polarised) on 4 vCPUs (AMD EPYC).", "r²SCAN single point, 12 runs (spin-polarised): from 22 s (16 atoms, 128 k-points, light settings) to 2.9 min (32 atoms, 432 k-points) on 16 vCPUs, summing to 14 min.", "r²SCAN relaxation (16 atoms, 180 k-points, spin-polarised, 5 steps): 38 s on 16 vCPUs (AMD EPYC).", "r²SCAN single point with band energies (16 atoms, 1,008 k-points, bands at 188 k-points, spin-polarised): 89 s on 16 vCPUs (AMD EPYC).", "r²SCAN single point with density of states (16 atoms, 108 k-points, 864-point k-mesh for the density of states, spin-polarised): 59 s on 16 vCPUs (AMD EPYC).", "r²SCAN+SOC single point with density of states (16 atoms, 108 k-points, 864-point k-mesh for the density of states): 2.4 min on 16 vCPUs (AMD EPYC).", "Together these used 5.4 vCPU-hours."]}}